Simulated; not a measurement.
{"formula": "Ge3TeSe2", "space_group": "P3m1", "property": "piezoelectric response", "method": {"name": "r²SCAN+rVV10, from the Berry phases and stresses of strained cells, the Born charges and the vibrations at Γ, at 0 K, with the response to a field in r²SCAN", "program": "dft", "known_error": "In our tests of r²SCAN on three crystals like wurtzite, d₃₃ was 2 to 20% from the measured one, and a soft crystal's coefficients, or those whose electrons' and atoms' parts largely cancel, can be much further off."}, "notes": ["The coefficients are the independent ones of one domain, in Voigt's notation, with x along a and y in the plane of a and b. e is for a held strain, and d for a free crystal.", "The values leave out spin–orbit coupling.", "The remaining notes are on the crystal's structure and ground state.", "Without spin–orbit coupling, a narrow gap in r²SCAN+rVV10 of a compound of Sb, Te, Hg or Tl can be too wide as well as too narrow.", "With spin–orbit coupling a gap in r²SCAN+rVV10 is usually too narrow, so it needn't be nearer the real one than the gap without."], "structure": {"cell": {"a": 4.007, "c": 10.456}, "sites": [["Ge", "1a", 0, 0, 0], ["Ge", "1b", "1/3", "2/3", 0.323], ["Ge", "1c", "2/3", "1/3", 0.6801], ["Te", "1a", 0, 0, 0.4702], ["Se", "1b", "1/3", "2/3", 0.8038], ["Se", "1c", "2/3", "1/3", 0.1246]], "relaxed_in": "r²SCAN+rVV10", "starting_structure": "a calculated one from the Open Quantum Materials Database"}, "values": {"largest_longitudinal_e_C_per_m2": 3.12, "largest_longitudinal_d_pC_per_N": 96.1, "largest_shear_d_pC_per_N": 185, "size_of_hydrostatic_d_pC_per_N": 46.8, "largest_longitudinal_g_mV_m_per_N": 159, "largest_thickness_coupling_k2_percent": 29.6, "largest_shear_thickness_coupling_k2_percent": 35.8, "largest_clamped_film_e31f_C_per_m2": 4.2, "largest_harvesting_figure_GPa": 16.1, "e_C_per_m2": {"e15": 2.66, "e22": 1.22, "e31": -0.1, "e33": 2.23}, "d_pC_per_N": {"d15": 147, "d22": 56.0, "d31": -14.7, "d33": 76.2}, "elastic_constants_GPa": {"C11": 106, "C12": 25.9, "C13": 24.1, "C33": 38.5, "C44": 35.0, "C14": 22.1}}, "ground_state": {"method": "r²SCAN+rVV10", "program": "dft", "energy_above_hull_meV_per_atom": 55, "magnetic_order": "none"}, "notes_on_the_results": {"notes": ["The longitudinal e is largest in size along (x, y, z) = (0.00, 0.79, 0.62), at +3.12 C/m². Of that, −0.16 comes from the electrons with the atoms held, and +3.28 from the atoms' shifts, to which the vibration at 99 cm⁻¹ (52% Ge and 43% Se, by kinetic energy) gives +2.60.", "A plate's most nearly longitudinal thickness vibration has a coupling k² of up to 29.6%, with the plate's normal along c. Along it, the static permittivity with the cell held is 34.6, and the stiffness against stretching is 39 GPa. A shear thickness vibration's k² is up to 35.8%, with the normal along a. Its motion is along (x, y, z) = (0.00, 0.72, −0.69), with an e of 2.72 C/m² in size and a stiffness at zero field of 15.4 GPa. The static permittivity along that normal is 97.4.", "In a film that its substrate holds in the plane, the transverse coefficient e₃₁,f, which is the charge on its faces for a stretch in the plane, is up to 4.20 C/m² in size, with the film's normal along (x, y, z) = (0.00, 0.99, 0.11). With that normal, e₃₁,f is −4.20 C/m² for a stretch along (x, y, z) = (1.00, 0.00, 0.00), against −0.82 for one across that. Of the −4.20, −1.05 comes from the electrons with the atoms held, and −3.15 from the atoms' shifts, to which the vibration at 99 cm⁻¹ (52% Ge and 43% Se, by kinetic energy) gives −3.09. The harvesting figure e₃₁,f²/ε is up to 16.1 GPa, with the normal along (x, y, z) = (0.00, 0.93, 0.37), where e₃₁,f is 4.05 C/m² in size and the film's relative permittivity is 115.", "In size, the largest longitudinal d is 96.1 pC/N, along (x, y, z) = (0.00, 0.82, 0.57). The largest voltage coefficient g of a plate with electrodes on its faces, which is d over the free crystal's permittivity, both along its normal, is 159 mV m/N, along c. The largest shear coefficient of any cut is 185 pC/N in size, with the field along a, and the shear in a plane that contains the field. The hydrostatic coefficient, which is the polarisation that an equal pressure on all sides gives, is 46.8 pC/N in size. For a field along the polar axis, in whichever sense gives the larger result, the least of the three principal strain coefficients is −14.7 pC/N."]}, "run_times": {"this_property": ["r²SCAN+rVV10 finite-difference Γ-point phonons with their ground state (6 atoms, 243 k-points): 37 s on 16 vCPUs (AMD EPYC).", "r²SCAN DFPT permittivity and Born charges with their ground state (6 atoms, 243 k-points, 1,125-point k-mesh for the density and further k-points of its own for the field's response): 4.5 min on 4 vCPUs (AMD EPYC).", "r²SCAN+rVV10 single point with Berry-phase polarisation (6 atoms, 605 k-points): 68 s on 4 vCPUs (AMD EPYC).", "r²SCAN+rVV10 single point with Berry-phase polarisation, 4 runs (6 atoms, 605 k-points): 39 to 48 s each on 16 vCPUs (AMD EPYC), summing to 2.9 min.", "Together these used 79 vCPU-minutes."]}}